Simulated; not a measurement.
{"formula": "Sr(IO3)2·H2O", "space_group": "C2/c", "property": "electric field gradients and quadrupole couplings", "method": {"name": "r²SCAN", "program": "dft", "known_error": "In our tests on 74 crystals, 83 quadrupole couplings of various elements lay typically 10% from the measured ones, and within 25% four times in five, though small ones can be far off."}, "notes": ["The gradients are for atoms at rest. Vzz is the tensor's principal value of largest size. A coupling is the size of eQVzz/h, for the isotope's tabulated quadrupole moment Q (Stone, IAEA, INDC(NDS)-0833, 2021). A site's number counts its element's sites in the structure's order.", "Spin–orbit coupling is left out, which can move the gradients at and beside I. In our tests it moved some heavy elements' by next to nothing, and Bi's in Bi₂Se₃ by over half.", "Our tests had no ²H. Where water or a CH₃, NH₃ or NH₄ group turns, a measured coupling is an average, and can be far smaller.", "The remaining notes are on the crystal's structure and ground state.", "The gap in r²SCAN is typically 20 to 30% too narrow, by our tests."], "caution": "Some of these results are doubtful; see the notes after them.", "structure": {"cell": {"a": 13.26, "b": 7.738, "c": 8.906, "beta": 133.09}, "sites": [["Sr", "4e", 0, 0.1589, 0.25], ["H", "8f", 0.0269, 0.2384, 0.8618], ["I", "8f", 0.1889, 0.4674, 0.704], ["O", "4e", 0, 0.8338, 0.25], ["O", "8f", 0.0816, 0.3372, 0.0926], ["O", "8f", 0.1437, 0.0667, 0.621], ["O", "8f", 0.183, 0.4132, 0.5001]], "relaxed_in": "r²SCAN", "starting_structure": "a measured one from the Crystallography Open Database"}, "values": {"sites": {"Sr": {"Vzz_1e21_V_per_m2": 8.4, "asymmetry": 0.09, "isotope": "87Sr", "quadrupole_coupling_size_MHz": 62.0, "highest_NQR_line_MHz": 10.3}, "H": {"Vzz_1e21_V_per_m2": 3.72, "asymmetry": 0.12, "isotope": "2H", "quadrupole_coupling_size_MHz": 0.257, "highest_NQR_line_MHz": 0.2}, "I": {"Vzz_1e21_V_per_m2": -54.4, "asymmetry": 0.11, "Vzz_axis": "at 59° to its shortest bond (to O)", "isotope": "127I", "quadrupole_coupling_size_MHz": 904, "highest_NQR_line_MHz": 271}, "O1": {"Vzz_1e21_V_per_m2": -14.1, "asymmetry": 0.83, "isotope": "17O", "quadrupole_coupling_size_MHz": 8.72, "highest_NQR_line_MHz": 2.37}, "O2": {"Vzz_1e21_V_per_m2": 14.0, "asymmetry": 0.06, "isotope": "17O", "quadrupole_coupling_size_MHz": 8.66, "highest_NQR_line_MHz": 2.59}, "O3": {"Vzz_1e21_V_per_m2": 14.2, "asymmetry": 0.12, "isotope": "17O", "quadrupole_coupling_size_MHz": 8.81, "highest_NQR_line_MHz": 2.64}, "O4": {"Vzz_1e21_V_per_m2": 14.7, "asymmetry": 0.09, "isotope": "17O", "quadrupole_coupling_size_MHz": 9.09, "highest_NQR_line_MHz": 2.72}}}, "ground_state": {"method": "r²SCAN", "program": "dft", "energy_above_hull_meV_per_atom": 5, "magnetic_order": "none"}, "notes_on_the_results": {"notes": ["Among the atoms of I, Vzz lies along 2 different directions.", "By Löwdin's projections, I's p orbital along the axis of Vzz holds 1.19 electrons, and the two across it 0.84 each on average. These counts move charge from anions to cations, so they compare only between sites with like neighbours, and to about 0.03 electron. In our tests such counts followed large changes of a gradient, but not always those of about 10%.", "Where the asymmetry is near 1, Vzz's sign and axis say little."]}, "run_times": {"this_property": ["r²SCAN single point with electric field gradients (24 atoms, 5×5×5 k-mesh): 11 s on 16 vCPUs (AMD EPYC).", "r²SCAN single point (24 atoms, 5×5×5 k-mesh): 13 s on 16 vCPUs (AMD EPYC).", "Together these used 6.4 vCPU-minutes."]}}